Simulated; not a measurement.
{"formula": "BAsO3", "space_group": "P-1", "property": "lattice thermal conductivity", "of": {"temperature_K": 600}, "method": {"name": "the phonons' Boltzmann equation by relaxation times, with three-phonon and isotope scattering, and wave-like tunnelling between branches, on forces from r²SCAN+rVV10", "program": "The DFT code and phono3py 4.13, with our own scripts for the force constants", "known_error": "In our tests near 300 K, some in PBEsol, crystals that were too anharmonic for this method or had imaginary modes came out at 0.3 to 4 times the measured value."}, "notes": ["The crystal is taken as perfectly ordered, and any mixing of its elements on one kind of site, as in a solid solution, would usually lower the conductivity, and greatly if their masses differ widely.", "An element's sites are numbered in the order in which the structure lists them.", "Wavevectors q are in the reciprocal axes of the conventional cell.", "The remaining notes are on the crystal's structure and ground state.", "The gap in r²SCAN+rVV10 is typically 20 to 30% too narrow, by our tests."], "caution": "Some of these results are doubtful; see the notes after them.", "values": {"conductivity_W_per_m_K": null}, "structure": {"cell": {"a": 4.592, "b": 4.781, "c": 5.868, "alpha": 82.52, "beta": 75.18, "gamma": 87.81}, "sites": [["B", "2i", 0.2062, 0.0171, 0.2176], ["As", "2i", 0.2925, 0.3212, 0.7677], ["O", "2i", 0.0134, 0.7991, 0.3297], ["O", "2i", 0.1164, 0.2457, 0.0822], ["O", "2i", 0.497, 0.0069, 0.2392]], "relaxed_in": "r²SCAN+rVV10", "starting_structure": "a calculated one from the Alexandria database"}, "ground_state": {"method": "r²SCAN+rVV10", "program": "dft", "energy_above_hull_meV_per_atom": 59, "magnetic_order": "none"}, "notes_on_the_results": {"notes": ["The conductivity isn't settled, since the fitted force constants give imaginary phonons, among them a long sound wave of 3i cm⁻¹ at q = (1/12, 0, 0) (in the Brillouin zone of P-1), with 56% of its kinetic energy on As and 36% on O (12% on O1 and 12% on O2), which may be the fit's error or a real instability.", "With the imaginary modes simply left out, phono3py gives 2.7 W/(m K) at 600 K, as a mean over directions, with principal values from 1.2 to 5.5. That is by relaxation times and tunnelling, and without four-phonon scattering. It may be far off, and counts as no value. In our test in DFT, five real crystals with modes of up to 110i cm⁻¹ came out at 0.3 to 1.9 times their measured conductivities.", "A separate calculation of its harmonic spectrum, by frozen waves, found no imaginary mode at its own wavevectors.", "The remaining notes are on the crystal's structure and ground state.", "Another structure of this formula, one from OQMD in space group P2_1/c, whose strongest bonds, judged by their lengths, form layers, lies 15 meV per atom below the crystal."]}, "run_times": {"this_property": ["Drawing of randomly displaced supercells: 2 s on 4 vCPUs (Intel Xeon).", "r²SCAN+rVV10 single point, 80 runs: from 4 s (50 atoms, 9 k-points) to 19 s (50 atoms, 2×2×2 k-mesh) on 16 vCPUs, summing to 9.6 min.", "r²SCAN+rVV10 single point, 66 runs: from 10 s (40 atoms, 4 k-points) to 23 s (40 atoms, 9 k-points) on 4 vCPUs (Intel Xeon), summing to 17 min.", "r²SCAN DFPT permittivity and Born charges with their ground state (10 atoms, 75 k-points, further k-points of its own for the field's response): 16 s on 16 vCPUs (Intel Xeon).", "phono3py, harmonic phonons, after a fit of force constants to given forces (10 atoms, 891 q-points): 2.0 min on 16 vCPUs (Intel Xeon).", "phono3py, phonon Boltzmann transport by relaxation times with three-phonon scattering, after a fit of force constants to given forces (10 atoms, 891 q-points): 4.4 min on 16 vCPUs (Intel Xeon).", "Together these used 5.4 vCPU-hours."]}}